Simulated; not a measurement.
{"formula": "Sr10N5BrCl4", "space_group": "R-3m", "property": "refractive index and optical absorption", "method": {"name": "r²SCAN by independent particles, moved to HSE06's gap, without excitons, local fields, phonons or spin–orbit coupling", "program": "dft", "known_error": "In our tests on 54 crystals with direct gaps over 1.2 eV, it missed the refractive index measured below the gap by 3% on average, while Abbe numbers were about a quarter too high, and absorption near the edge was often only half the measured."}, "notes": ["The onsets share the error of HSE06's gap. In our tests on 150 semiconductors to which it gave 1 to 4 eV, HSE06 missed the measured gap by 0.3 eV on average, and was up to about 1 eV too narrow in ionic ones.", "Coordinates of k are in the reciprocal axes of the conventional cell.", "The remaining notes are on the crystal's structure and ground state.", "The gap in r²SCAN is typically 20 to 30% too narrow, by our tests."], "values": {"refractive_index_at_long_wavelengths": 2.06, "electronic_permittivity": 4.24, "refractive_index_at_589_nm": 2.17, "refractive_index_at_589_nm_by_polarisation": {"across c": 2.16, "along c": 2.17}, "birefringence_at_long_wavelengths": 0.01, "birefringence_at_589_nm": 0.008, "abbe_number": 12, "onset_of_direct_absorption_at_1_per_μm_eV": 2.95, "onset_above_band_gap_eV": 0.02, "onset_of_direct_absorption_at_10_per_μm_eV": 3.68, "direct_absorption_at_589_nm_per_μm": 0, "efficiency_of_an_ideal_solar_cell_0.5_μm_thick_by_direct_absorption_percent": 5.2}, "structure": {"cell": {"a": 3.897, "c": 106.387}, "sites": [["Sr", "6c", 0, 0, 0.0534], ["Sr", "6c", 0, 0, 0.1446], ["Sr", "6c", 0, 0, 0.2547], ["Sr", "6c", 0, 0, 0.3459], ["Sr", "6c", 0, 0, 0.4528], ["N", "3a", 0, 0, 0], ["N", "6c", 0, 0, 0.2013], ["N", "6c", 0, 0, 0.3994], ["Br", "3b", 0, 0, 0.5], ["Cl", "6c", 0, 0, 0.099], ["Cl", "6c", 0, 0, 0.3003]], "relaxed_in": "r²SCAN", "starting_structure": "a guess, made by putting other elements into another crystal's structure, and relaxing or resizing it with learned potentials"}, "ground_state": {"method": "r²SCAN", "program": "dft", "energy_above_hull_meV_per_atom": 0, "magnetic_order": "none"}, "notes_on_the_results": {"notes": ["Every transition is moved up by 0.70 eV, which makes the least direct gap 2.93 eV, as in HSE06. That is also its band gap. The calculated cell is nearly 5 copies of a smaller one, whose bands it folds together, so the least direct gap here may be an indirect gap of that smaller cell.", "The transition across r²SCAN's least direct gap, at the zone-boundary point k = (0, 0.5, 1) in this cell's folded zone, is weak: its Kane energy 2|p|²/m is 0.52 eV, as a mean over polarisations (0.54 across c and 0.46 along c). That is summed over the 6 transitions within about 0.03 eV of the lowest. The first transition at that point whose mean Kane energy is 1 eV or more lies 0.76 eV higher.", "The polarisations' onsets lie close together: their spread, from where one reaches 1 per μm to where all do, is 0.02 eV.", "Up to 10 eV, the mean ε₂, smoothed by 0.1 eV, has peaks of 4.3 at 5.0 eV, 3.6 at 6.5 eV and 4.9 at 9.8 eV.", "Sunlight (AM1.5G) offers 2.3 mA/cm² above the band gap of 2.93 eV, of which a film 500 nm thick on a mirror, with no reflection at its front, absorbs 2.1. With only the radiative loss of a perfect absorber with that gap, a film's efficiency would be 5.2%."]}, "run_times": {"this_property": ["HSE06 single point with band energies (20 atoms, 49 k-points, bands at 3 k-points): 31 s on 16 vCPUs (AMD EPYC).", "r²SCAN single point with independent-particle optics (20 atoms, 49 k-points, 217 bands, k·p interpolation between the k-points): 94 s on 4 vCPUs (AMD EPYC).", "r²SCAN single point with independent-particle optics (20 atoms, 49 k-points, 1 k-point for the optics, 84 empty bands): 24 s on 4 vCPUs (AMD EPYC).", "Together these used 16 vCPU-minutes."]}}